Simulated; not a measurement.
{"formula": "Ca2NiPtO6", "space_group": "P2_1/c", "property": "Bader charges", "method": {"name": "r²SCAN+U (U = 2.4 eV on Ni), with Bader's analysis of the density", "program": "our DFT code", "known_error": "In our tests on over 100 crystals, our DFT code's and VASP's mean charges of an element differed by 0.01 e in the median, and by about 0.3 e at most, in perchlorates, where our DFT code's match a calculation with all the electrons."}, "notes": ["A Bader charge is not an oxidation state: in a salt it's usually smaller, and in an alloy it also counts how the atoms share the space.", "Our own script averages the atoms' charges, and gives any maximum of the density on a bond between two like atoms of a non-metal or metalloid to those atoms.", "Electrons between the atoms, as in an electride, count as an atom's unless the density has a maximum there.", "The values leave out spin–orbit coupling.", "The remaining notes are on the crystal's structure and ground state.", "The magnetic orders were compared without spin–orbit coupling, which is strong on Pt, and can change which is lowest.", "r²SCAN+U can choose the wrong magnetic order, or give one to a crystal that really has none."], "caution": "The crystal's structure or ground state is in some doubt; see the notes after the results.", "structure": {"cell": {"a": 5.353, "b": 5.567, "c": 9.282, "beta": 124.97}, "sites": [["Ca", "4e", 0.2321, 0.0638, 0.7483], ["Ni", "2a", 0, 0, 0], ["Pt", "2d", 0.5, 0, 0.5], ["O", "4e", 0.1517, 0.1945, 0.4509], ["O", "4e", 0.2591, 0.7061, 0.4481], ["O", "4e", 0.3524, 0.0299, 0.2526]], "relaxed_in": "r²SCAN+U (U = 2.4 eV on Ni)", "starting_structure": "a calculated one from the Alexandria database"}, "values": {"mean_charges_e": {"Ca": 1.61, "Ni": 1.4, "Pt": 1.87, "O": -1.08}, "mean_basin_volumes_Å3": {"Ca": 11.0, "Ni": 8.3, "Pt": 11.3, "O": 11.9}}, "ground_state": {"method": "r²SCAN+U", "program": "our DFT code", "energy_above_hull_meV_per_atom": 59, "magnetic_order": "ferrimagnetic"}, "notes_on_the_results": {"notes": ["The remaining notes are on the crystal's structure and ground state.", "The crystal comes out as a metal with its U, which suits insulators: a U favours moments, and an order of charges or orbitals that would open a gap can be missed.", "Spin–orbit coupling takes the ground state's density of states at the Fermi level from 0.42 to 0.33 per eV per atom."]}, "run_times": {"this_property": ["Our DFT code, r²SCAN+U single point with Bader charges (20 atoms, 392 k-points, spin-polarised): 85 s on 16 vCPUs (AMD EPYC)."]}}